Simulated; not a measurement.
{"formula": "CsSbSe2", "space_group": "P2_1/c", "property": "relaxed structure and ground state", "method": {"name": "PBE", "program": "dft", "in_general": "The crystal is relaxed with density functional theory in a plane-wave PAW code, using PBE, a GGA functional, with spin. DFT starts from a learned potential's guess (PET-MAD or PET-OMat) where that lies near the starting structure, and from the starting structure too where the guess goes far. A few collinear magnetic orders are tried wherever a moment survives, and the relaxation keeps the starting symmetry unless such an order lowers it. All this is at 0 K, for perfectly ordered crystals, without zero-point energy, spin–orbit coupling, a Hubbard U or long-range dispersion forces."}, "values": {"volume_Å3_per_atom": 38.25, "density_g_per_cm3": 4.48, "formation_energy_eV_per_atom": -0.723, "band_gap_eV": 1.16, "least_direct_gap_eV": 1.32, "magnetic_order": "none"}, "structure": {"cell": {"a": 8.05, "b": 10.268, "c": 7.584, "beta": 102.5}, "sites": [["Cs", "4e", 0.1544, 0.5631, 0.2864], ["Sb", "4e", 0.4102, 0.1647, 0.3647], ["Se", "4e", 0.1879, 0.2479, 0.5441], ["Se", "4e", 0.3233, 0.5751, 0.8029]], "relaxed_in": "PBE", "starting_structure": "a measured one from the Crystallography Open Database", "before_relaxation": {"space_group": "P2_1/c", "cell": {"a": 15.47, "b": 10.161, "c": 7.422, "beta": 102.07}, "sites": [["Cs", "4e", 0.1638, 0.061, 0.2057], ["Cs", "4e", 0.3268, 0.5705, 0.2808], ["Sb", "4e", 0.0443, 0.6689, 0.1373], ["Sb", "4e", 0.4498, 0.1643, 0.3532], ["Se", "4e", 0.0854, 0.0627, 0.7108], ["Se", "4e", 0.1523, 0.7426, 0.9416], ["Se", "4e", 0.3315, 0.2482, 0.0303], ["Se", "4e", 0.4061, 0.5771, 0.8084]]}}, "measured": ["Measured at an unlisted temperature: a = 15.470 Å, b = 10.161 Å, c = 7.422 Å and β = 102.07° (Doklady Akademii Nauk SSSR 252, 872, 1980; COD 1540205). The relaxed volume is 7.3% larger. The relaxed crystal is more symmetric than the measured one: its cell's shape differs by strains of up to 1.7%, and its atoms are displaced by up to 0.20 Å. The measured crystal has twice as many atoms in its primitive cell."], "notes_on_the_results": {"notes": ["Relaxed CsSbSe₂: space group P2_1/c, 16 atoms in the primitive cell, 38.25 Å³ per atom, 4.48 g/cm³", "The crystal began in space group P2_1/c with 32 atoms in the primitive cell, and ended within 0.03 Å of this higher symmetry.", "Neighbours: Cs has 8 Se at 3.72 to 4.18 Å and 1 Sb at 4.05 Å [1 more Se at 4.62 Å]. Sb has 4 Se at 2.57 to 3.08 Å [SbSe₄, with angles of 88 to 175°]. Se1 has 2 Sb at 2.62 and 2.83 Å (100° apart) and 4 Cs (1 at 3.72, 1 at 3.76 and 2 at 3.81 Å). Se2 has 2 Sb at 2.57 and 3.08 Å (91° apart) and 4 Cs at 3.86 to 4.18 Å.", "DFT ends in this structure both from the starting structure and from a learned potential's guess.", "Formation energy: −0.723 eV per atom, from bcc Cs (space group Im-3m), rhombohedral Sb (space group R-3m) and trigonal Se (space group P3_121).", "Magnetism: no moments survive from a start with parallel spins.", "Band gap (PBE): 1.16 eV, indirect, from a point near k = (0.07, 0, 0.38) to the zone-boundary point k = (0.5, 0, 0). The least direct gap is 1.32 eV, at the zone-boundary point k = (0.5, 0, 0). Here k is in the reciprocal axes of the conventional cell."]}, "run_times": {"this_calculation": ["The learned potential PET-MAD, first guess at the structure, which DFT may not use (32 atoms): 12 s on 4 vCPUs (AMD EPYC).", "PBE single point, 2 runs (32 atoms, 12 k-points, spin-polarised): 14 to 18 s each on 16 vCPUs.", "PBE single point (16 atoms, 16 k-points, spin-polarised): 13 s on 4 vCPUs (AMD EPYC).", "PBE relaxation, 5 runs: from 14 s (16 atoms, 60 k-points, 2 steps) to 32 s (32 atoms, 12 k-points, 11 steps) on 16 vCPUs, summing to 1.9 min.", "PBE relaxation (16 atoms, 16 k-points, 6 steps): 19 s on 4 vCPUs (AMD EPYC).", "PBE single point with band energies (16 atoms, 16 k-points, bands at 70 k-points): 15 s on 16 vCPUs (AMD EPYC).", "PBE single point with band energies (16 atoms, 16 k-points, bands at 31 k-points): 15 s on 4 vCPUs (AMD EPYC).", "Together these used 48 vCPU-minutes."]}}